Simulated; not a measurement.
{"formula": "CdThV2O8", "space_group": "I-4m2", "property": "orbital make-up of the electronic states", "method": {"name": "r²SCAN, with Löwdin's projections of the states", "program": "our DFT code", "known_error": "In our tests on 61 crystals, our DFT code and VASP agreed within 0.05 eV on a centre and 1 point on a share nine times in ten, but another choice of orbitals often changes a share by 10 to 60% of itself, and typically moves a centre by 0.1 eV, or by 0.3 for an early metal's d and 0.7 for a metal's p."}, "notes": ["Our DFT code projects the states on free atoms' orbitals, made orthogonal by Löwdin's method, and our own script averages over energy, so counts and shares are approximate.", "A shell's centre is the mean energy of the middle 80% of its filled states, over all its element's atoms, and its marks are the means around their 10% and 90% points. Its count includes its share of the bonds, so a formally empty shell has one too.", "What a shell has below the lowest energy that is counted, as in the 2s bands of N, O and F, is left out, so its count can be short.", "In our tests against measurement (in arXiv:1505.05245 and arXiv:2007.11150), r²SCAN put the d states of Zn and Cd 1.6 to 3.2 eV too high.", "Energies are from the valence-band top, and states are counted down to −12 eV, or −17 for Cd 4d. A shell may have gaps between its marks, so its centre is a mean and needn't be a level. Weight in a distant band can pull a mark far out, and the centre too.", "The shares of the highest filled and the lowest empty state are means over any states that are degenerate with them. Those within 0.3 eV can differ, since a flatter band nearby can outweigh that state.", "In reality the 5f states of Th are much changed by spin–orbit coupling and by correlation, which are left out, so their figures are only a rough guide.", "The rest of the states lies in shells that aren't named, such as most elements' outer s, or in no orbital, as between the atoms. Most metals' empty p shells aren't projected on, so their neighbours' counts and shares take in part of that weight.", "The d shell of Th is wide enough to take in part of the neighbours' states, so its weight in the filled states can be too high.", "The f shell of Th is empty in the free atom, so its count is mixed in from other states, and its weight in the filled states depends much on the projection.", "These states are calculated without spin–orbit coupling, which would split Th 5f and Th 6d.", "The remaining notes are on the crystal's structure and ground state.", "In our tests on thirteen oxides of pentavalent V, the gap in r²SCAN was from 13% narrower than the measured one to 30% wider, and more often wider."], "structure": {"cell": {"a": 7.204, "c": 6.465}, "sites": [["Cd", "2a", 0, 0, 0], ["Th", "2c", 0, 0.5, 0.25], ["V", "2b", 0, 0, 0.5], ["V", "2d", 0, 0.5, 0.75], ["O", "8i", 0.1859, 0, 0.6632], ["O", "8i", 0.3183, 0, 0.0785]], "relaxed_in": "r²SCAN", "starting_structure": "a calculated one, made by putting other elements into a structure from the Materials Project or the Crystallography Open Database and relaxing it with the learned potential PET-OMat"}, "values": {"filled_shells": {"Cd 4d": {"electrons_per_atom": 10.0, "centre_eV": -5.9, "lower_mark_eV": -6.1, "upper_mark_eV": -4.6}, "Th 6d": {"electrons_per_atom": 1.3, "centre_eV": -2.76, "lower_mark_eV": -4.0, "upper_mark_eV": -1.0}, "Th 5f": {"electrons_per_atom": 0.6, "centre_eV": -1.73, "lower_mark_eV": -3.1, "upper_mark_eV": -0.5}, "V 3d": {"electrons_per_atom": 2.9, "centre_eV": -2.83, "lower_mark_eV": -3.9, "upper_mark_eV": -1.7}, "O 2p": {"electrons_per_atom": 4.8, "centre_eV": -1.81, "lower_mark_eV": -3.7, "upper_mark_eV": -0.4}}, "shares_within_0.3_eV_of_the_valence_band_top_percent": {"O 2p": 96, "Th 5f": 1, "V 3d": 1, "Cd 4d": 1, "the rest": 2}, "shares_within_0.3_eV_of_the_conduction_band_bottom_percent": {"V 3d": 66, "O 2p": 15, "Th 6d": 7, "Th 5f": 2, "the rest": 11}, "shares_of_the_highest_filled_state_percent": {"O 2p": 99, "the rest": 1}, "shares_of_the_lowest_empty_state_percent": {"V 3d": 69, "Th 6d": 19, "O 2p": 11, "the rest": 1}}, "ground_state": {"method": "r²SCAN", "program": "our DFT code", "energy_above_hull_meV_per_atom": 0, "magnetic_order": "none"}, "run_times": {"this_property": ["Our DFT code, r²SCAN single point with density of states (12 atoms, 5×5×5 k-mesh, 12×12×12 k-mesh for the density of states): 45 s on 16 vCPUs (Intel Xeon)."]}}